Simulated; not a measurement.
{"formula": "LaMgBi2", "space_group": "P4/mmm", "property": "optical response and colour of a metal", "method": {"name": "r²SCAN+rVV10", "program": "dft", "known_error": "In our tests on 21 metals, its reflectance near 633 nm missed the measured one by 4 percentage points in the median, but by 19 to 28 in copper, TiN and AuAl₂, and in an earlier test by 38 in VN."}, "notes": ["The spectrum is that of independent particles, without local fields or spin–orbit coupling. The free electrons' damping isn't calculated, but taken as 0.1 eV. The transitions between bands are smeared by 0.1 eV, and their lifetimes, which would smooth peaks and dips, are left out.", "A reflectance is a flat surface's at normal incidence, and the colour is that of its mirror reflection in daylight. They and ε are means over polarisations. The film is free-standing and has that mean ε, and the sunlight is AM1.5G. The sphere is far smaller than the wavelength, and a value for a range is a mean over photon energy. The dip is the lowest clear local minimum from 390 to 750 nm, and its place is only rough.", "r²SCAN+rVV10 misplaces the f levels of La, so the transitions from or to them are unreliable.", "The lowest plasmon is taken as the first energy at which ε₁ rises through zero with an ε₂ under 2, or under 5 if that zero is sharp. The strongest peak of energy loss can lie far higher. Over 8 eV ε₁ often grazes zero, so the plasmon can be many eV wide, and another zero could have counted. Its energy hasn't been tested against measurement."], "caution": "The crystal's structure or ground state is in some doubt; see the notes after the results.", "structure": {"cell": {"a": 5.167, "c": 4.373}, "sites": [["La", "1a", 0, 0, 0], ["Mg", "1c", 0.5, 0.5, 0], ["Bi", "2e", 0, 0.5, 0.5]], "relaxed_in": "r²SCAN+rVV10", "starting_structure": "a calculated one from the Alexandria database"}, "values": {"unscreened_plasma_energy_of_free_electrons_eV": 6.59, "least_unscreened_plasma_energy_over_polarisations_eV": 5.23, "polarisation_of_plasmon_and_onset": "across c", "lowest_plasmon_eV": 13.38, "interband_onset_eV": null, "reflectance_percent": {"450 nm": 48, "550 nm": 46, "633 nm": 57, "650 nm": 60}, "permittivity_at_633_nm": {"ε1": -2.9, "ε2": 7.2}, "dip_in_reflectance": {"wavelength_nm": 560, "reflectance_percent": 46}, "interband_ε2": {"0.5 eV": 63, "0.75 eV": 25, "1 eV": 18, "1.25 eV": 12, "1.5 eV": 7.3, "2 eV": 7.0, "3 eV": 13, "5 eV": 7.8}, "plasmonic_quality_−ε1/ε2_at_633_nm": 0.4, "colour_CIELAB": {"L*": 75, "a*": 6, "b*": 0, "C*": 6}, "sunlight_absorbed_by_an_opaque_piece_percent": 33, "daylight_through_a_10_nm_film_percent": 40, "width_of_hyperbolic_range_eV": 0.0, "absorption_of_a_small_sphere_in_water_um2_per_um3": {"400 to 700 nm": 22, "700 to 1350 nm": 5.0}, "mean_interband_ε2_from_800_to_2500_nm": 20}, "ground_state": {"method": "r²SCAN+rVV10", "program": "dft", "energy_above_hull_meV_per_atom": 145, "magnetic_order": "none"}, "notes_on_the_results": {"notes": ["The free electrons' plasma energy is 6.59 eV (7.2 across c and 5.2 along c). The plasmon is given for light polarised across c, where the crystal conducts best. With the transitions between bands, the lowest plasmon lies at 13.38 eV, where that polarisation's ε₁ rises through zero and ε₂, with the free electrons' part, is 0.54.", "Up to 8 eV, the mean ε₂ of the transitions between bands has a local peak of 13 at 3.2 eV. For light polarised across c, the ε₂ of the transitions between bands is already over 1 at 0.3 eV, the lowest energy that is looked at, so no onset is given. A clear window, in which it stays under 1 just above the plasmon, is looked for only where the plasmon lies under 5 eV.", "At 633 nm, by axis, ε is −7.1 + 5.7i across c and 5.6 + 10i along c. Depending on the polarisation, it reflects 67% across c and 37% along c, a contrast of 30 points.", "Between 0.5 and 5 eV, a small sphere of it in water absorbs with its most prominent peak at 2.05 eV, where its cross-section for each volume is 25 μm² per μm³ and ε is −4.9 + 6.5i for the polarisation that absorbs most. By 5 eV that cross-section has risen further, to 73. The sphere's plasmon needs ε₁ near −3.5 and a small ε₂.", "From 1.69 eV to 3.27 eV, ε₁ is negative for one polarisation and positive for another. But to count as hyperbolic it has to be larger in size than ε₂ in both, and no such range is 0.05 eV wide. Within that stretch it comes nearest at 2.08 eV, where ε is −4.3 + 6.8i across c and 7.5 + 12i along c.", "The remaining notes are on the crystal's structure and ground state.", "Another structure of this formula, one from Alexandria in space group P4/nmm, lies 97 meV per atom below the crystal."]}, "run_times": {"this_property": ["r²SCAN+rVV10 single point with independent-particle optics (4 atoms, 490 k-points, 245-point k-mesh for the optics, 72 bands, k·p interpolation between the k-points): 60 s on 4 vCPUs (Intel Xeon)."]}}